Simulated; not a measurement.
{"formula": "AcRu2Si2", "space_group": "I4/mmm", "property": "Bader charges", "method": {"name": "r²SCAN, with Bader's analysis of the density", "program": "our DFT code", "known_error": "In our tests on over 100 crystals, our DFT code's and VASP's mean charges of an element differed by 0.01 e in the median, and by about 0.3 e at most, in perchlorates, where our DFT code's match a calculation with all the electrons."}, "notes": ["A Bader charge is not an oxidation state: in a salt it's usually smaller, and in an alloy it also counts how the atoms share the space.", "Our own script averages the atoms' charges, and gives any maximum of the density on a bond between two like atoms of a non-metal or metalloid to those atoms.", "Electrons between the atoms, as in an electride, count as an atom's unless the density has a maximum there.", "The values leave out spin–orbit coupling."], "structure": {"cell": {"a": 4.262, "c": 10.462}, "sites": [["Ac", "2a", 0, 0, 0], ["Ru", "4d", 0, 0.5, 0.25], ["Si", "4e", 0, 0, 0.3503]], "relaxed_in": "r²SCAN", "starting_structure": "a calculated one from the Alexandria database"}, "values": {"mean_charges_e": {"Ac": 1.74, "Ru": -1.04, "Si": 0.17}, "mean_basin_volumes_Å3": {"Ac": 23.6, "Ru": 19.9, "Si": 15.8}}, "ground_state": {"method": "r²SCAN", "program": "our DFT code", "energy_above_hull_meV_per_atom": 0, "magnetic_order": "none"}, "run_times": {"this_property": ["Our DFT code, r²SCAN single point with Bader charges (5 atoms, 972 k-points): 11 s on 4 vCPUs (AMD EPYC)."]}}